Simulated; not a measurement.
{"formula": "NbPt3", "space_group": "P2_1/m", "property": "relaxed structure and ground state", "method": {"name": "PBEsol", "program": "VASP 6.6.1", "in_general": "The crystal is relaxed with density functional theory in VASP, a plane-wave PAW code, using PBEsol, a GGA functional, with spin. DFT starts from a learned potential's guess (PET-MAD or PET-OMat) where that lies near the starting structure, and from the starting structure too where the guess goes far. A few collinear magnetic orders are tried wherever a moment survives, and the relaxation keeps the starting symmetry unless such an order lowers it. All this is at 0 K, for perfectly ordered crystals, without zero-point energy, spin–orbit coupling, a Hubbard U or long-range dispersion forces. VASP gives the energies, forces and stresses, and our own optimiser moves the atoms and the cell, with the stress corrected for the finite cutoff."}, "values": {"volume_Å3_per_atom": 15.38, "density_g_per_cm3": 18.31, "formation_energy_eV_per_atom": -0.692, "band_gap_eV": 0.0, "magnetic_order": "none"}, "structure": {"cell": {"a": 4.871, "b": 5.538, "c": 9.282, "beta": 100.69}, "sites": [["Nb", "2e", 0.1201, 0.25, 0.3773], ["Nb", "2e", 0.2874, 0.25, 0.8727], ["Pt", "2e", 0.7071, 0.25, 0.1279], ["Pt", "2e", 0.89, 0.25, 0.6241], ["Pt", "4f", 0.2079, 0.0014, 0.123], ["Pt", "4f", 0.3805, 0.501, 0.6259]], "relaxed_in": "PBEsol", "starting_structure": "a calculated one from the Materials Project", "before_relaxation": {"space_group": "P2_1/m", "cell": {"a": 4.908, "b": 5.582, "c": 9.37, "beta": 100.65}, "sites": [["Nb", "2e", 0.1201, 0.25, 0.3779], ["Nb", "2e", 0.2867, 0.25, 0.8724], ["Pt", "2e", 0.7069, 0.25, 0.1278], ["Pt", "2e", 0.8907, 0.25, 0.6246], ["Pt", "4f", 0.2083, 0.0016, 0.1228], ["Pt", "4f", 0.3809, 0.5009, 0.6259]]}}, "notes_on_the_results": {"notes": ["Relaxed NbPt₃: space group P2_1/m, 16 atoms in the primitive cell, 15.38 Å³ per atom, 18.31 g/cm³", "Neighbours: Nb1 has 12 Pt at 2.73 to 2.83 Å [anticuboctahedron]. Nb2 has 12 Pt at 2.72 to 2.83 Å [cuboctahedron]. Pt1 has 4 Nb (3 at 2.77 and 1 at 2.83 Å) and 8 Pt (2 at 2.77, 2 at 2.79 and 4 at 2.81 Å) [cuboctahedron]. Pt2 has 4 Nb (1 at 2.72, 1 at 2.73 and 2 at 2.77 Å) and 8 Pt at 2.76 to 2.85 Å [anticuboctahedron]. Pt3 has 8 Pt at 2.75 to 2.84 Å and 4 Nb (2 at 2.79, 1 at 2.82 and 1 at 2.83 Å) [cuboctahedron]. Pt4 has 8 Pt at 2.76 to 2.85 Å and 4 Nb (2 at 2.79 and 2 at 2.80 Å) [anticuboctahedron]. The shortest Nb–Nb distance is 3.90 Å.", "Formation energy: −0.692 eV per atom, from bcc Nb (space group Im-3m) and fcc Pt (space group Fm-3m).", "Magnetism: no moments. No lower state came from starting with parallel spins.", "Band gap (PBEsol): none, so it is a metal. The density of states at the Fermi level, averaged over about 0.1 eV, is 0.44 per eV per atom."]}, "run_times": {"this_calculation": ["VASP, PBEsol single point, 4 runs (16 atoms): from 79 s (24 k-points, spin-polarised, light settings) to 4.2 min (192 k-points) on 32 vCPUs, summing to 10 min.", "The learned potential PET-OMat, finite-difference Hessian to precondition DFT's relaxation (16 atoms): 10 s on 4 vCPUs (AMD EPYC).", "VASP, PBEsol relaxation (16 atoms, 90 k-points, 3 steps): 3.2 min on 32 vCPUs (AMD EPYC).", "VASP, PBEsol single point with band energies (16 atoms, 192 k-points, bands at 168 k-points): 26 min on 32 vCPUs (AMD EPYC).", "Together these used 21 vCPU-hours."]}}